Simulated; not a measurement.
{"formula": "CaPdSeO6", "space_group": "P312", "property": "Pockels effect", "method": {"name": "r²SCAN perturbation theory for χ⁽²⁾, the Raman tensors, the Born charges and the vibrations at Γ, in a clamped cell at 0 K and at low optical frequency", "program": "The DFT code, with our own scripts for combining those by Veithen, Gonze and Ghosez's formula", "known_error": "In our tests on ten bulk crystals with gaps over 1.5 eV in r²SCAN, a main entry was typically 16% from the measured one and 0.6 to 1.3 times it, but three or four times off against films of AlN and GaN, and other entries were rougher."}, "notes": ["r is in Voigt's notation, with x along a and z along c. Symmetry gives the entries that aren't listed, and all change sign in the inverted crystal.", "Each largest value is over all polarisations of the light and directions of the field. The field's sense, which isn't given, is the one that makes r positive, and its parts' signs follow that.", "A field E changes the refractive index n by −n³rE/2.", "The remaining notes are on the crystal's structure and ground state.", "In our tests on compounds of Rh, Ir, Pd, Pt or Au with oxygen or a halogen, the gap in r²SCAN was typically 30 to 50% narrower than HSE06's, which may itself be too wide."], "values": {"largest_r_pm_per_V": 1.87, "largest_n3r_pm_per_V": 25.7, "largest_n3r_over_the_permittivity_along_the_field_pm_per_V": 2.15, "of_the_largest_r": {"light_polarised": "at θ = 86° from z and φ = 0° from x", "field": "at θ = 90° from z and φ = 90° from x", "electrons_part_pm_per_V": 2.22, "ions_part_pm_per_V": -0.35, "clamped_permittivity_along_the_field": 12.0, "vibrations_that_give_most": [{"frequency_cm-1": 559, "part_pm_per_V": -0.44, "kinetic_energy": "92% on O"}, {"frequency_cm-1": 599, "part_pm_per_V": 0.38, "kinetic_energy": "97% on O"}, {"frequency_cm-1": 362, "part_pm_per_V": -0.31, "kinetic_energy": "60% on O and 34% on Pd"}]}, "r_pm_per_V": {"r22": -1.86, "r41": -0.13}, "electrons_parts_pm_per_V": {"r22": -2.23, "r41": 0.0}, "ions_parts_pm_per_V": {"r22": 0.37, "r41": -0.13}, "refractive_indices_for_light_polarised": {"across c": 2.399, "along c": 1.815}}, "structure": {"cell": {"a": 4.998, "c": 5.026}, "sites": [["Ca", "1a", 0, 0, 0], ["Pd", "1d", "1/3", "2/3", 0.5], ["Se", "1f", "2/3", "1/3", 0.5], ["O", "6l", 0.3812, 0.0272, 0.7058]], "relaxed_in": "r²SCAN", "starting_structure": "a calculated one from the Alexandria database"}, "ground_state": {"method": "r²SCAN", "program": "dft", "energy_above_hull_meV_per_atom": 60, "magnetic_order": "none"}, "notes_on_the_results": {"notes": ["The electrons' response keeps r²SCAN's own gap, which is about 2.2 eV on its k-mesh, though a mesh can miss the band edges. The cell is clamped, as above its acoustic resonances, so the part that a piezoelectric strain adds is left out.", "The product n³r is largest for about the same light and field as r.", "The ratio of n³r to the clamped permittivity along the field is largest for about the same light and field as r."]}, "run_times": {"this_property": ["r²SCAN DFPT Raman tensors and χ⁽²⁾ with their ground state (9 atoms, 5×5×5 k-mesh, further k-points of its own for the field's response): 33 s on 16 vCPUs (AMD EPYC).", "r²SCAN DFPT Γ-point phonons, permittivity and Born charges with their ground state (9 atoms, 150 k-points, further k-points of its own for the field's response): 22 s on 16 vCPUs (AMD EPYC).", "Together these used 15 vCPU-minutes."]}}